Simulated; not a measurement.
{"formula": "Nb2CoAl3", "space_group": "P6_3/mmc", "property": "magnetic ground state among collinear orders", "method": {"name": "r²SCAN", "program": "dft", "known_error": "On metals of V to Ni other than oxides and halides in our tests, it told rightly whether a magnet has a net moment or is an antiferromagnet in 82 of 96, made strong magnets' net moments 14% too large on average, and gave moments to 13 of 22 that have no magnetic order. Its competing phases and elements may have used any of our builds. Put on one zero, their energies agreed within 0.13 meV per atom in nine of ten, but about one magnetic run in fifty ended in another state."}, "notes": ["The moments are spins alone, and a site's is that within a sphere whose radius is about 0.4 of its atom's shortest bond.", "Plain r²SCAN's moments in the antiferromagnetic metals that we tested were about right where the measured ones are large, but 1 to 2 μB too high where those are about 2 μB or less. Plain r²SCAN also gives moments, small or large, to many metals that have no magnetic order."], "caution": "Some of these results are doubtful; see the notes after them.", "values": {"magnetic_order": "antiferromagnetic", "kind_of_order_is_decided_in_this_method": false, "net_moment_μB_per_formula_unit": 0.0, "site_moments_μB": {"Nb": [0.07, -0.07], "Co": [1.01, -1.01]}, "list_of_orders": [{"order": "the ground state's order (spins opposed in all of the Co–Co pairs at 3.92 Å and none at 5.11 Å)", "energy_meV_per_magnetic_atom": -2.0}, {"order": "parallel spins", "energy_meV_per_magnetic_atom": 0}, {"order": "spins opposed in half of the Co–Co pairs at 3.92 Å and none at 5.11 Å", "energy_meV_per_magnetic_atom": 0.4}, {"order": "spins opposed in half of the Co–Co pairs at 3.92 Å and 1/3 at 5.11 Å", "energy_meV_per_magnetic_atom": 17.8}]}, "structure": {"cell": {"a": 5.117, "c": 7.821}, "sites": [["Nb", "4f", "1/3", "2/3", 0.0695], ["Co", "2a", 0, 0, 0], ["Al", "6h", 0.833, 0.666, 0.25]], "relaxed_in": "r²SCAN", "starting_structure": "a calculated one from the Open Quantum Materials Database"}, "ground_state": {"method": "r²SCAN", "program": "dft", "energy_above_hull_meV_per_atom": 0}, "notes_on_the_results": {"notes": ["By their coarse meshes of k-points, the list's energies can be several meV off.", "The magnetic order is undecided, since the lowest states are too close to rank with confidence. One of them has a net moment of 1.0 μB per formula unit, and the values are for another. Spins are opposed in all of the Co–Co pairs at 3.91 Å and in none at 5.12 Å. The spins form alternating (001) layers, 3.9 Å apart.", "This is the lowest state found from eight collinear starts. The list's distances and energies, per Co, are from rougher runs with fewer k-points, on the structure relaxed from parallel spins. With the two compared states relaxed and with the full k-points, this state lies 2.4 meV per Co below parallel spins. The list leaves out further states, from +24 up."]}}